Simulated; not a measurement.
{"material": "amorphous SiO₂/largely crystalline HfO₂ with an oxide layer of La", "family": "dipole layers between amorphous silica and largely crystalline hafnia", "design": {"dopant": "La", "codopant": null, "share": 50}, "added_cations_1e14_per_cm2": {"La": 7.26}, "method": "Learned potentials made this structure. NEP89 quenched the two films, and PET-MAD relaxed them, and then, with every mass set to 25 u, melted the middle of the stack at 5000 K, held it at 3200 K for 4.5 ps, cooled it to 1400 K in 9 ps and then to 100 K, and relaxed it. r²SCAN at 500 eV (PAW, Γ point, dipole correction) then relaxed it for up to 12 steps, towards 0.12 eV/Å. Atoms tagged 0 stayed where the potentials put them, and those tagged 2 moved as one body. The undoped stacks' and crystalline oxides' values were calculated beforehand in the DFT code, with the same PAW files. A threshold shift is the vacuum step of a blank, which is the same stack with a layer of HfO₂, less this stack's.", "check_against_measurements": "This method missed its check: for six elements, differences between mean shifts were 0.32 V off, where 0.25 was allowed and predicting no change gives 0.44. That supports a large change's direction, and not its size. The other quantities are unchecked.", "limits": "There is no silicon channel, gate metal or fixed charge, and the layer was put at the interface by hand. The potentials have no explicit long-range electrostatics. PET-MAD's energies favour large dipoles more than r²SCAN's do, so it probably exaggerates differences between layers. The slab's free faces can set its gap. The melt's height is fixed by an assumed volume for each oxide, which the added thickness mostly repeats.", "note": "This is one small glass. Its step scatters from glass to glass by 0.6 to 1.2 V, depending on the layer, so only the mean of many is a prediction. A state's shares are as the DFT code divides it among the atoms, and another division would give other shares.", "zero_of_the_shifts": "The blank only adds HfO₂ to HfO₂, which should shift nothing, yet its vacuum step lies 0.26 ± 0.05 V from that of the stack with no layer, for an unknown cause. So the zero of these shifts is unsure by about that much, and those from the blank were mostly more negative than the measured ones.", "threshold_shift_of_all_cells_V": {"mean": -0.573, "standard_error": 0.06, "cells": 127, "mean_from_the_stack_with_no_layer": -0.309}, "r2SCAN": {"vacuum_step_hafnia_less_silica_eV": -0.447, "slab_gap_eV": 4.085, "highest_filled_state_shares": {"O": 0.93, "Si": 0.0, "Hf": 0.02, "La": 0.05}, "lowest_empty_state_shares": {"O": 0.25, "Si": 0.03, "Hf": 0.01, "La": 0.71}, "threshold_shift_V": -0.552, "largest_force_left_eV_per_angstrom": 0.074, "dopants": {"La": {"effective_coordination_number": 5.41, "oxygen_bond_angstrom": 2.426, "share_of_its_oxygens_on_Si": 0.28, "share_of_its_oxygens_on_Hf": 0.66}}, "Si_O_Si_bridges": 45, "oxygens_on_one_Si": 6, "O_O_bonds": 0}, "structure_from_the_learned_potentials": {"cell_angstrom": [10.5, 10.5, 30.0], "elements": "O O Si Si Si Si O Si O O O Si O O O O O O O O Si Si Si Si O O O O O O O Si O O O O O O Si O Si O O O Si Si Si Si O O Si Si Si O O O Si O O O O O O Si Si Si O O O O O O Hf O O O Hf O Hf O O Hf Hf O Hf O O O O Hf O Hf Hf O O O O O O O O O O O O O O O O Hf O O Hf Hf O Hf O O O O Hf Hf Hf O Hf Hf Hf Hf O O O O O O Hf O O O O Hf Hf O O Hf La O O La O O La La O La O La La O O O O O O La", "tags": "01000011111001110101001001000010001001101101101111101111101100010011000011211122222122212221112211222121211111121222211212121221121122211211212111111111111111111111", "positions_angstrom": [[1.488, 1.186, 7.215], [3.652, 1.18, 10.47], [5.208, 3.607, 6.559], [2.001, 6.512, 8.78], [0.108, 1.765, 7.91], [2.524, 10.424, 6.989], [9.678, 3.169, 11.646], [9.634, 0.568, 13.475], [5.193, 4.336, 12.891], [8.009, 0.574, 13.671], [6.615, 4.248, 10.522], [10.142, 4.735, 8.21], [2.964, 9.984, 8.508], [8.462, 7.937, 13.028], [5.244, 9.42, 9.984], [10.106, 7.273, 14.969], [0.076, 7.246, 5.416], [10.266, 1.778, 14.335], [6.92, 10.474, 6.428], [6.232, 6.471, 12.253], [5.449, 0.636, 6.762], [6.545, 5.991, 6.701], [5.26, 2.719, 13.259], [3.738, 6.014, 6.424], [5.057, 3.62, 8.176], [8.635, 5.728, 11.762], [7.717, 6.801, 5.945], [5.443, 2.107, 6.082], [2.614, 6.814, 5.592], [1.752, 9.341, 6.057], [2.096, 7.036, 10.31], [5.653, 4.68, 9.239], [9.348, 0.839, 7.4], [1.266, 7.563, 7.784], [7.46, 7.873, 10.521], [9.539, 5.99, 7.389], [3.376, 6.123, 8.009], [5.585, 10.06, 13.339], [9.669, 4.704, 11.098], [9.103, 8.836, 6.53], [6.73, 0.379, 12.611], [0.168, 1.724, 9.528], [10.342, 3.314, 7.429], [9.948, 0.62, 11.87], [5.65, 5.121, 11.554], [9.23, 7.217, 6.345], [2.924, 1.2, 11.93], [7.72, 7.065, 11.879], [4.568, 5.336, 10.329], [9.264, 4.547, 9.544], [0.046, 1.892, 11.117], [4.172, 0.146, 9.387], [1.621, 6.521, 11.794], [2.03, 3.123, 17.614], [0.659, 5.183, 11.573], [0.62, 7.62, 12.48], [10.026, 8.087, 13.592], [7.96, 9.428, 8.625], [1.557, 2.134, 11.718], [7.327, 10.372, 11.171], [6.523, 4.466, 6.133], [3.907, 4.44, 5.996], [3.986, 0.092, 6.242], [6.925, 9.33, 9.982], [1.427, 7.761, 6.167], [8.323, 10.082, 7.198], [0.498, 0.352, 18.927], [3.707, 2.328, 12.851], [5.176, 6.732, 6.234], [1.083, 5.178, 8.82], [6.45, 5.825, 8.352], [5.37, 0.556, 8.381], [7.278, 1.537, 20.448], [5.861, 6.373, 15.35], [7.447, 4.179, 22.762], [3.158, 7.577, 15.165], [5.994, 4.294, 19.173], [9.212, 5.642, 20.822], [7.448, 7.96, 24.141], [0.452, 6.714, 22.56], [3.947, 4.185, 22.772], [5.698, 5.296, 23.045], [3.945, 7.963, 24.147], [9.171, 0.603, 20.807], [5.698, 0.052, 23.054], [0.447, 4.184, 22.771], [9.197, 1.414, 24.534], [5.678, 0.23, 20.942], [2.196, 1.419, 24.541], [3.947, 2.715, 24.165], [5.697, 1.416, 24.531], [0.341, 6.964, 20.405], [7.51, 6.962, 20.339], [2.425, 2.667, 20.518], [2.197, 9.112, 24.578], [2.197, 3.864, 24.584], [5.386, 2.593, 20.065], [7.81, 3.302, 19.721], [9.194, 3.86, 24.583], [0.45, 9.438, 22.761], [3.94, 1.466, 22.578], [3.576, 7.946, 18.558], [2.196, 6.669, 24.525], [9.18, 10.27, 16.908], [7.446, 1.462, 22.576], [0.124, 3.278, 19.686], [7.482, 5.661, 18.683], [5.792, 5.472, 20.906], [6.141, 3.374, 17.406], [4.158, 6.076, 14.438], [5.329, 0.297, 16.469], [3.935, 6.714, 22.561], [9.12, 9.647, 18.821], [0.449, 7.962, 24.146], [5.699, 9.107, 24.573], [2.197, 0.057, 23.059], [7.447, 9.434, 22.755], [9.119, 8.223, 20.513], [2.137, 8.01, 20.566], [3.945, 9.439, 22.762], [2.124, 9.398, 18.999], [0.447, 2.714, 24.166], [3.927, 1.305, 20.515], [9.198, 6.664, 24.513], [0.57, 1.558, 20.524], [9.197, 5.295, 23.045], [2.197, 5.302, 23.05], [3.899, 6.805, 20.312], [9.525, 5.462, 16.846], [5.7, 3.861, 24.584], [5.672, 7.883, 20.247], [2.146, 0.166, 20.935], [5.695, 6.667, 24.512], [0.449, 1.466, 22.579], [7.447, 2.712, 24.162], [2.191, 5.518, 20.942], [2.469, 1.662, 15.187], [9.196, 9.105, 24.571], [3.976, 5.076, 18.98], [9.282, 4.32, 18.509], [9.199, 0.051, 23.054], [0.33, 8.258, 18.648], [7.445, 6.708, 22.558], [2.043, 4.215, 19.284], [7.896, 6.782, 16.337], [5.618, 2.54, 14.778], [3.197, 4.56, 15.228], [5.534, 9.375, 18.352], [6.244, 1.924, 12.273], [10.254, 9.652, 13.963], [1.244, 7.184, 16.649], [0.595, 1.167, 16.666], [9.243, 2.749, 17.274], [1.63, 3.374, 13.98], [2.819, 6.036, 12.748], [7.446, 1.526, 16.371], [4.085, 2.644, 16.647], [7.699, 8.238, 18.316], [7.417, 0.452, 18.786], [0.671, 5.661, 18.802], [2.696, 10.349, 12.675], [3.643, 0.334, 18.8], [1.924, 9.519, 16.898], [3.698, 9.933, 14.782]]}, "structure_after_r2SCAN": {"cell_angstrom": [10.5, 10.5, 30.0], "elements": "O O Si Si Si Si O Si O O O Si O O O O O O O O Si Si Si Si O O O O O O O Si O O O O O O Si O Si O O O Si Si Si Si O O Si Si Si O O O Si O O O O O O Si Si Si O O O O O O Hf O O O Hf O Hf O O Hf Hf O Hf O O O O Hf O Hf Hf O O O O O O O O O O O O O O O O Hf O O Hf Hf O Hf O O O O Hf Hf Hf O Hf Hf Hf Hf O O O O O O Hf O O O O Hf Hf O O Hf La O O La O O La La O La O La La O O O O O O La", "tags": "01000011111001110101001001000010001001101101101111101111101100010011000011211122222122212221112211222121211111121222211212121221121122211211212111111111111111111111", "positions_angstrom": [[1.488, 1.186, 7.215], [3.641, 1.22, 10.421], [5.208, 3.607, 6.559], [2.001, 6.512, 8.78], [0.108, 1.765, 7.91], [2.524, 10.424, 6.989], [9.634, 3.15, 11.634], [9.489, 0.488, 13.414], [5.134, 4.252, 12.881], [7.876, 0.442, 13.638], [6.594, 4.207, 10.518], [10.142, 4.735, 8.21], [2.964, 9.984, 8.508], [8.415, 7.938, 12.945], [5.209, 9.392, 9.951], [9.993, 7.197, 14.919], [0.076, 7.246, 5.416], [10.06, 1.712, 14.283], [6.92, 10.474, 6.428], [6.223, 6.398, 12.238], [5.449, 0.636, 6.762], [6.545, 5.991, 6.701], [5.138, 2.631, 13.25], [3.738, 6.014, 6.424], [5.057, 3.62, 8.176], [8.631, 5.713, 11.742], [7.717, 6.801, 5.945], [5.443, 2.107, 6.082], [2.614, 6.814, 5.592], [1.752, 9.341, 6.057], [2.067, 7.047, 10.301], [5.653, 4.68, 9.239], [9.348, 0.839, 7.4], [1.266, 7.563, 7.784], [7.397, 7.818, 10.464], [9.539, 5.99, 7.389], [3.376, 6.123, 8.009], [5.476, 9.933, 13.252], [9.662, 4.684, 11.09], [9.103, 8.836, 6.53], [6.613, 0.289, 12.566], [0.121, 1.706, 9.516], [10.342, 3.314, 7.429], [9.815, 0.582, 11.816], [5.611, 5.058, 11.562], [9.23, 7.217, 6.345], [2.855, 1.157, 11.852], [7.678, 7.024, 11.831], [4.555, 5.316, 10.32], [9.258, 4.542, 9.533], [-0.042, 1.852, 11.101], [4.172, 0.146, 9.387], [1.599, 6.502, 11.778], [1.662, 2.89, 17.49], [0.657, 5.153, 11.548], [0.585, 7.579, 12.475], [9.956, 8.034, 13.562], [7.96, 9.428, 8.625], [1.47, 2.055, 11.683], [7.27, 10.329, 11.14], [6.523, 4.466, 6.133], [3.907, 4.44, 5.996], [3.986, 0.092, 6.242], [6.891, 9.292, 9.953], [1.427, 7.761, 6.167], [8.323, 10.082, 7.198], [0.135, 0.2, 18.857], [3.593, 2.26, 12.822], [5.176, 6.732, 6.234], [1.083, 5.178, 8.82], [6.45, 5.825, 8.352], [5.37, 0.556, 8.381], [6.885, 1.382, 20.351], [5.691, 6.324, 15.284], [7.053, 3.975, 22.654], [2.962, 7.424, 15.166], [5.622, 4.137, 19.074], [8.834, 5.456, 20.677], [7.054, 7.756, 24.033], [0.059, 6.509, 22.452], [3.554, 3.98, 22.664], [5.304, 5.091, 22.938], [3.552, 7.758, 24.039], [8.787, 0.42, 20.69], [5.304, -0.153, 22.946], [0.054, 3.98, 22.664], [8.803, 1.21, 24.426], [5.288, 0.042, 20.814], [1.803, 1.214, 24.433], [3.553, 2.51, 24.057], [5.304, 1.212, 24.424], [-0.014, 6.761, 20.316], [7.149, 6.797, 20.241], [2.044, 2.496, 20.39], [1.804, 8.907, 24.47], [1.804, 3.659, 24.477], [5.009, 2.444, 20.012], [7.432, 3.145, 19.649], [8.8, 3.655, 24.475], [0.056, 9.234, 22.654], [3.546, 1.261, 22.47], [3.167, 7.766, 18.499], [1.802, 6.464, 24.417], [8.836, 9.984, 16.87], [7.052, 1.257, 22.468], [-0.247, 3.144, 19.608], [7.083, 5.499, 18.586], [5.38, 5.274, 20.809], [5.786, 3.087, 17.39], [3.976, 5.93, 14.454], [4.992, 0.044, 16.377], [3.542, 6.51, 22.453], [8.77, 9.498, 18.834], [0.056, 7.757, 24.038], [5.306, 8.903, 24.465], [1.804, -0.147, 22.951], [7.054, 9.23, 22.647], [8.775, 8.045, 20.492], [1.777, 7.831, 20.54], [3.552, 9.234, 22.654], [1.753, 9.243, 19.011], [0.054, 2.51, 24.058], [3.554, 1.163, 20.428], [8.805, 6.46, 24.405], [0.193, 1.423, 20.429], [8.804, 5.09, 22.937], [1.803, 5.097, 22.942], [3.519, 6.592, 20.229], [9.09, 5.3, 16.77], [5.307, 3.656, 24.476], [5.273, 7.684, 20.195], [1.77, -0.003, 20.836], [5.302, 6.463, 24.404], [0.055, 1.262, 22.471], [7.054, 2.508, 24.054], [1.794, 5.313, 20.828], [2.261, 1.392, 15.075], [8.802, 8.9, 24.463], [3.593, 4.894, 18.85], [8.89, 4.154, 18.42], [8.805, -0.153, 22.947], [-0.014, 8.107, 18.636], [7.052, 6.503, 22.45], [1.668, 4.029, 19.139], [7.681, 6.823, 16.274], [5.426, 2.385, 14.77], [3.012, 4.391, 15.196], [5.166, 9.215, 18.368], [6.129, 1.839, 12.26], [10.178, 9.61, 13.926], [1.09, 7.074, 16.659], [0.302, 0.887, 16.571], [8.904, 2.535, 17.241], [1.465, 3.191, 13.985], [2.837, 6.049, 12.689], [7.161, 1.321, 16.324], [3.779, 2.302, 16.658], [7.328, 8.074, 18.382], [7.054, 0.3, 18.692], [0.333, 5.5, 18.663], [2.631, 10.255, 12.487], [3.271, 0.2, 18.703], [1.57, 9.351, 16.874], [3.537, 9.745, 14.629]]}, "run_times": ["melt and quench of 2 cells with the learned potential PET-MAD, 64 runs (164 atoms): 2,375 to 5,383 s each on 4 vCPUs (AMD EPYC, Intel Xeon).", "r²SCAN relaxation, 128 runs (164 atoms): 133 to 978 s each on 16 vCPUs (AMD EPYC, Intel Xeon).", "HSE06 single point, 4 runs (164 atoms): 462 to 799 s each on 16 vCPUs (AMD EPYC, Intel Xeon)."]}